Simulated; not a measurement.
{"material": "amorphous SiO₂/largely crystalline HfO₂ with an oxide layer of 50% Al and 50% Sc", "family": "dipole layers between amorphous silica and largely crystalline hafnia", "design": {"dopant": "Sc", "codopant": "Al", "share": 50}, "added_cations_1e14_per_cm2": {"Al": 3.63, "Sc": 3.63}, "method": "Learned potentials made this structure. NEP89 quenched the two films, and PET-MAD relaxed them, and then, with every mass set to 25 u, melted the middle of the stack at 5000 K, held it at 3200 K for 4.5 ps, cooled it to 1400 K in 9 ps and then to 100 K, and relaxed it. r²SCAN at 500 eV (PAW, Γ point, dipole correction) then relaxed it for up to 12 steps, towards 0.12 eV/Å. Atoms tagged 0 stayed where the potentials put them, and those tagged 2 moved as one body. The undoped stacks' and crystalline oxides' values were calculated beforehand in the DFT code, with the same PAW files. A threshold shift is the vacuum step of a blank, which is the same stack with a layer of HfO₂, less this stack's.", "check_against_measurements": "This method missed its check: for six elements, differences between mean shifts were 0.32 V off, where 0.25 was allowed and predicting no change gives 0.44. That supports a large change's direction, and not its size. The other quantities are unchecked. Measured with Al alone, in other stacks: +40 mV for each 10¹⁴/cm² (Suarez-Segovia et al., IEEE Electron Device Letters), and +0.12 V for 0.56 nm of its oxide (Zheng et al., IEEE Transactions on Electron Devices, 2022). Measured with Sc alone, in other stacks: −0.05 V for a whole film of its oxide, with fixed charge taken out (Adachi et al., ECS Transactions 11(4), 157, 2007).", "limits": "There is no silicon channel, gate metal or fixed charge, and the layer was put at the interface by hand. The potentials have no explicit long-range electrostatics. PET-MAD's energies favour large dipoles more than r²SCAN's do, so it probably exaggerates differences between layers. The slab's free faces can set its gap. The melt's height is fixed by an assumed volume for each oxide, which the added thickness mostly repeats.", "note": "This is one small glass. Its step scatters from glass to glass by 0.6 to 1.2 V, depending on the layer, so only the mean of many is a prediction. A state's shares are as the DFT code divides it among the atoms, and another division would give other shares.", "zero_of_the_shifts": "The blank only adds HfO₂ to HfO₂, which should shift nothing, yet its vacuum step lies 0.26 ± 0.05 V from that of the stack with no layer, for an unknown cause. So the zero of these shifts is unsure by about that much, and those from the blank were mostly more negative than the measured ones. This layer's mean shift is negative from the blank and positive from the stack with no layer, so the calculation doesn't show which way it moves a threshold.", "threshold_shift_of_all_cells_V": {"mean": -0.108, "standard_error": 0.071, "cells": 127, "mean_from_the_stack_with_no_layer": 0.156}, "r2SCAN": {"vacuum_step_hafnia_less_silica_eV": -0.827, "slab_gap_eV": 3.617, "highest_filled_state_shares": {"O": 0.95, "Si": 0.0, "Hf": 0.05, "Al": 0.0, "Sc": 0.0}, "lowest_empty_state_shares": {"O": 0.46, "Si": 0.0, "Hf": 0.5, "Al": 0.02, "Sc": 0.01}, "threshold_shift_V": -0.963, "largest_force_left_eV_per_angstrom": 0.102, "dopants": {"Al": {"effective_coordination_number": 3.96, "oxygen_bond_angstrom": 1.783, "share_of_its_oxygens_on_Si": 0.36, "share_of_its_oxygens_on_Hf": 0.5}, "Sc": {"effective_coordination_number": 5.09, "oxygen_bond_angstrom": 2.111, "share_of_its_oxygens_on_Si": 0.39, "share_of_its_oxygens_on_Hf": 0.56}}, "Si_O_Si_bridges": 43, "oxygens_on_one_Si": 10, "O_O_bonds": 0}, "structure_from_the_learned_potentials": {"cell_angstrom": [10.5, 10.5, 29.0], "elements": "O O Si O Si O Si O O O O Si O Si O O Si O O O O O O Si O O O O Si O O O Si Si Si O O Si O O Si O Si O O Si Si O O Si O Si Si O Si Si O O O O O O O O O O O Si O O Si Si Hf O O Hf O Hf Hf O O O O O O Hf O Hf O O O O O Hf Hf O Hf Hf O O Hf Hf O O Hf Hf Hf O O Hf O Hf O O O O O O Hf Hf O O O Hf O Hf O O O O O O O O O O O O Hf O O O Hf Hf O Al O O Sc O Al O Al Sc Sc O O O O Al O O O Sc", "tags": "11100011000100101010111111001111011110100100110001010000101110011011010122222211221222221121222212211121121121211122221212121121112111112112112111111111111111111111", "positions_angstrom": [[6.611, 2.632, 10.512], [2.968, 5.41, 10.162], [1.568, 5.889, 10.762], [10.055, 2.446, 9.236], [4.059, 4.326, 6.286], [10.076, 6.903, 8.078], [2.921, 6.861, 13.251], [7.803, 1.439, 12.581], [9.13, 8.247, 6.199], [6.52, 6.773, 8.041], [8.006, 0.011, 6.131], [5.14, 8.385, 11.738], [5.602, 4.932, 6.22], [1.937, 6.441, 5.978], [1.2, 7.287, 10.022], [5.473, 0.71, 6.869], [7.254, 8.432, 16.02], [7.048, 4.171, 8.273], [6.601, 8.849, 12.269], [9.766, 10.467, 7.984], [9.113, 0.475, 10.531], [5.411, 8.143, 10.128], [1.77, 2.314, 10.341], [3.125, 1.802, 9.652], [5.471, 5.067, 9.915], [7.225, 6.48, 12.318], [3.003, 5.303, 5.44], [2.064, 6.485, 7.603], [9.296, 1.136, 12.019], [7.716, 7.981, 17.528], [4.117, 3.035, 9.789], [3.014, 5.8, 14.467], [3.913, 1.186, 6.713], [7.864, 7.904, 11.839], [6.816, 4.118, 9.865], [4.276, 9.629, 12.488], [1.756, 6.264, 12.3], [9.46, 9.825, 6.494], [8.062, 4.696, 10.742], [7.665, 1.368, 8.326], [1.809, 9.397, 6.236], [7.996, 7.848, 10.178], [6.841, 5.403, 7.218], [6.835, 9.361, 8.245], [9.171, 8.389, 12.594], [0.356, 3.071, 10.481], [6.793, 7.977, 9.1], [0.389, 10.054, 5.71], [3.007, 0.001, 6.003], [3.949, 0.685, 12.142], [3.948, 2.685, 5.994], [4.029, 4.572, 9.342], [1.074, 7.456, 8.439], [0.328, 6.162, 5.673], [9.141, 1.09, 9.0], [9.542, 6.713, 6.551], [2.674, 0.968, 13.109], [3.537, 4.511, 7.767], [9.379, 1.838, 15.32], [5.154, 1.685, 12.53], [0.513, 4.677, 10.522], [3.166, 1.264, 8.158], [1.465, 8.93, 7.798], [10.141, 2.551, 11.845], [4.284, 7.149, 12.393], [2.218, 7.992, 5.474], [10.255, 0.407, 13.122], [6.559, 2.385, 12.129], [8.254, 5.712, 6.438], [3.66, 0.608, 10.574], [6.946, 0.243, 7.375], [7.811, 4.982, 12.354], [9.93, 8.734, 23.122], [2.926, 2.237, 21.554], [8.175, 4.641, 23.549], [8.179, 0.827, 22.034], [9.924, 2.239, 21.551], [4.677, 0.827, 22.037], [4.415, 5.001, 18.075], [8.183, 1.113, 19.978], [2.927, 7.485, 21.537], [1.178, 9.879, 23.554], [4.728, 8.602, 18.952], [8.181, 9.883, 23.555], [9.928, 4.958, 21.735], [6.429, 8.736, 23.126], [6.427, 10.212, 21.745], [1.18, 6.073, 22.017], [9.737, 0.075, 18.132], [0.673, 2.052, 17.473], [4.675, 9.882, 23.56], [8.111, 8.684, 19.804], [9.933, 7.485, 21.535], [2.929, 3.49, 23.135], [6.428, 3.494, 23.13], [8.176, 2.197, 23.506], [2.972, 2.043, 19.415], [9.926, 3.491, 23.133], [9.93, 10.212, 21.739], [6.318, 5.586, 17.789], [4.624, 9.894, 17.36], [8.319, 4.992, 18.06], [4.679, 2.195, 23.511], [5.055, 2.962, 18.159], [6.617, 7.475, 19.377], [1.178, 0.826, 22.033], [9.898, 1.901, 19.227], [1.464, 6.295, 19.951], [1.178, 7.437, 23.493], [9.639, 8.483, 18.575], [1.178, 4.635, 23.551], [1.061, 5.181, 18.401], [1.263, 4.959, 16.36], [2.702, 3.955, 18.874], [6.428, 4.958, 21.729], [8.181, 7.443, 23.488], [6.423, 2.238, 21.55], [2.93, 4.955, 21.737], [2.858, 7.71, 19.429], [8.179, 6.076, 22.015], [2.861, 6.463, 17.736], [4.68, 4.64, 23.551], [7.89, 5.951, 19.82], [2.928, 8.734, 23.125], [3.013, 0.594, 18.051], [7.84, 1.273, 16.341], [1.174, 2.192, 23.508], [4.61, 6.133, 19.8], [8.029, 9.831, 15.57], [10.024, 3.961, 18.88], [6.43, 7.488, 21.536], [1.275, 8.862, 18.914], [1.187, 1.234, 19.927], [2.882, 9.048, 16.529], [7.97, 2.773, 18.022], [9.021, 4.993, 13.39], [4.682, 7.442, 23.488], [8.962, 4.839, 16.147], [6.453, 1.837, 19.31], [2.928, 10.21, 21.741], [9.954, 6.473, 18.094], [4.685, 1.087, 19.971], [4.678, 6.074, 22.016], [1.183, 10.454, 17.261], [7.983, 7.398, 14.996], [4.902, 2.425, 16.292], [1.391, 0.277, 15.234], [6.481, 2.366, 15.601], [1.622, 7.347, 15.905], [5.658, 8.692, 16.052], [2.48, 4.317, 15.204], [3.891, 3.859, 16.131], [1.079, 1.399, 13.896], [9.685, 8.882, 14.432], [10.418, 3.281, 16.023], [6.357, 0.488, 17.812], [0.144, 8.764, 16.537], [4.307, 0.809, 15.796], [2.426, 8.187, 14.07], [9.111, 6.007, 14.808], [0.048, 7.015, 14.723], [1.399, 3.046, 14.542], [6.691, 3.862, 12.795], [3.183, 9.983, 14.677]]}, "structure_after_r2SCAN": {"cell_angstrom": [10.5, 10.5, 29.0], "elements": "O O Si O Si O Si O O O O Si O Si O O Si O O O O O O Si O O O O Si O O O Si Si Si O O Si O O Si O Si O O Si Si O O Si O Si Si O Si Si O O O O O O O O O O O Si O O Si Si Hf O O Hf O Hf Hf O O O O O O Hf O Hf O O O O O Hf Hf O Hf Hf O O Hf Hf O O Hf Hf Hf O O Hf O Hf O O O O O O Hf Hf O O O Hf O Hf O O O O O O O O O O O O Hf O O O Hf Hf O Al O O Sc O Al O Al Sc Sc O O O O Al O O O Sc", "tags": "11100011000100101010111111001111011110100100110001010000101110011011010122222211221222221121222212211121121121211122221212121121112111112112112111111111111111111111", "positions_angstrom": [[6.623, 2.555, 10.502], [3.019, 5.455, 10.106], [1.606, 5.852, 10.723], [10.055, 2.446, 9.236], [4.059, 4.326, 6.286], [10.076, 6.903, 8.078], [3.075, 6.658, 13.186], [7.867, 1.33, 12.566], [9.13, 8.247, 6.199], [6.52, 6.773, 8.041], [8.006, 0.011, 6.131], [5.25, 8.291, 11.735], [5.602, 4.932, 6.22], [1.937, 6.441, 5.978], [1.201, 7.261, 10.022], [5.473, 0.71, 6.869], [7.614, 8.117, 15.96], [7.048, 4.171, 8.273], [6.717, 8.716, 12.274], [9.766, 10.467, 7.984], [9.135, 0.43, 10.501], [5.443, 8.133, 10.117], [1.766, 2.209, 10.366], [3.134, 1.758, 9.669], [5.496, 5.006, 9.939], [7.332, 6.355, 12.295], [3.003, 5.303, 5.44], [2.064, 6.485, 7.603], [9.37, 1.057, 11.996], [8.065, 7.637, 17.461], [4.09, 3.019, 9.812], [3.239, 5.54, 14.344], [3.913, 1.186, 6.713], [7.974, 7.773, 11.811], [6.831, 4.047, 9.86], [4.393, 9.531, 12.459], [1.856, 6.145, 12.265], [9.46, 9.825, 6.494], [8.114, 4.583, 10.698], [7.665, 1.368, 8.326], [1.809, 9.397, 6.236], [8.02, 7.789, 10.146], [6.841, 5.403, 7.218], [6.835, 9.361, 8.245], [9.321, 8.188, 12.538], [0.376, 3.021, 10.488], [6.793, 7.977, 9.1], [0.389, 10.054, 5.71], [3.007, 0.001, 6.003], [4.014, 0.589, 12.128], [3.948, 2.685, 5.994], [4.052, 4.548, 9.337], [1.074, 7.456, 8.439], [0.328, 6.162, 5.673], [9.141, 1.09, 9.0], [9.542, 6.713, 6.551], [2.748, 0.781, 13.107], [3.537, 4.511, 7.767], [9.785, 1.558, 15.219], [5.213, 1.593, 12.534], [0.579, 4.621, 10.488], [3.166, 1.264, 8.158], [1.465, 8.93, 7.798], [10.134, 2.509, 11.829], [4.422, 7.023, 12.345], [2.218, 7.992, 5.474], [10.377, 0.271, 12.996], [6.624, 2.283, 12.12], [8.254, 5.712, 6.438], [3.729, 0.561, 10.558], [6.946, 0.243, 7.375], [7.905, 4.854, 12.313], [10.323, 8.342, 23.026], [3.32, 1.845, 21.457], [8.569, 4.249, 23.453], [8.572, 0.435, 21.938], [10.318, 1.847, 21.454], [5.071, 0.435, 21.941], [4.776, 4.647, 17.958], [8.549, 0.759, 19.875], [3.32, 7.093, 21.441], [1.572, 9.487, 23.458], [5.112, 8.25, 18.829], [8.575, 9.491, 23.459], [10.322, 4.566, 21.638], [6.822, 8.344, 23.03], [6.82, 9.82, 21.648], [1.573, 5.68, 21.921], [10.132, -0.314, 18.112], [1.056, 1.653, 17.416], [5.068, 9.49, 23.463], [8.479, 8.306, 19.743], [10.327, 7.093, 21.438], [3.322, 3.098, 23.039], [6.821, 3.102, 23.034], [8.569, 1.805, 23.41], [3.359, 1.674, 19.324], [10.32, 3.099, 23.036], [10.323, 9.82, 21.642], [6.68, 5.208, 17.679], [4.978, 9.548, 17.232], [8.679, 4.641, 17.969], [5.073, 1.803, 23.414], [5.402, 2.596, 18.026], [6.979, 7.115, 19.291], [1.572, 0.434, 21.936], [10.287, 1.513, 19.161], [1.859, 5.932, 19.876], [1.571, 7.044, 23.396], [10.009, 8.108, 18.52], [1.572, 4.243, 23.454], [1.441, 4.835, 18.343], [1.609, 4.669, 16.305], [3.067, 3.583, 18.781], [6.822, 4.566, 21.633], [8.574, 7.051, 23.392], [6.817, 1.846, 21.454], [3.323, 4.563, 21.64], [3.262, 7.342, 19.351], [8.572, 5.684, 21.919], [3.241, 6.112, 17.656], [5.073, 4.247, 23.455], [8.244, 5.569, 19.726], [3.321, 8.342, 23.029], [3.38, 0.217, 17.984], [8.182, 0.984, 16.2], [1.567, 1.8, 23.411], [4.995, 5.764, 19.701], [8.406, 9.51, 15.512], [10.406, 3.566, 18.704], [6.823, 7.096, 21.44], [1.67, 8.468, 18.837], [1.58, 0.848, 19.839], [3.216, 8.729, 16.412], [8.342, 2.399, 17.884], [9.167, 4.795, 13.266], [5.075, 7.05, 23.392], [9.305, 4.506, 16.055], [6.828, 1.459, 19.181], [3.321, 9.818, 21.645], [10.308, 6.096, 18.046], [5.08, 0.721, 19.867], [5.072, 5.682, 21.919], [1.544, 10.074, 17.224], [8.32, 7.08, 14.938], [5.217, 2.11, 16.161], [1.563, -0.07, 15.182], [6.799, 2.036, 15.462], [1.918, 7.014, 15.857], [6.024, 8.366, 15.95], [2.784, 4.038, 15.11], [4.223, 3.567, 16.001], [1.13, 1.148, 13.958], [10.009, 8.527, 14.36], [10.776, 2.98, 16.079], [6.73, 0.145, 17.66], [0.476, 8.377, 16.496], [4.595, 0.5, 15.701], [2.584, 7.96, 14.025], [9.407, 5.676, 14.729], [0.345, 6.67, 14.638], [1.649, 2.781, 14.538], [6.767, 3.762, 12.781], [3.37, 9.756, 14.576]]}, "run_times": ["melt and quench of 2 cells with the learned potential PET-MAD, 64 runs (164 atoms): 2,060 to 5,225 s each on 4 vCPUs (AMD EPYC, Intel Xeon).", "r²SCAN relaxation, 128 runs (164 atoms): 98 to 963 s each on 16 vCPUs (AMD EPYC, Intel Xeon).", "HSE06 single point, 4 runs (164 atoms): 377 to 1,376 s each on 16 vCPUs (AMD EPYC, Intel Xeon)."]}